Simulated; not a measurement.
{"formula": "Ac2Fe2Si2C", "space_group": "C2/m", "property": "orbital make-up of the electronic states", "method": {"name": "r²SCAN, with Löwdin's projections of the states", "program": "our DFT code", "known_error": "In our tests on 61 crystals, our DFT code and VASP agreed within 0.05 eV on a centre and 1 point on a share nine times in ten, but another choice of orbitals often changes a share by 10 to 60% of itself, and typically moves a centre by 0.1 eV, or by 0.3 for an early metal's d and 0.7 for a metal's p."}, "notes": ["Our DFT code projects the states on free atoms' orbitals, made orthogonal by Löwdin's method, and our own script averages over energy, so counts and shares are approximate.", "A shell's centre is the mean energy of the middle 80% of its filled states, over all its element's atoms, and its marks are the means around their 10% and 90% points. Its count includes its share of the bonds, so a formally empty shell has one too.", "Energies are from the Fermi level, and states are counted down to −12 eV, or −17 for Ac 6d, Si 3p and C 2p. A shell may have gaps between its marks, so its centre is a mean and needn't be a level. Weight in a distant band can pull a mark far out, and the centre too.", "Densities of states are of both spins, and are converged to about 5%, except beside narrow peaks and in dips. Those at the Fermi level are averaged over about 0.1 eV, so beside a steep edge they take in its tail.", "The rest of the states lies in shells that aren't named, such as most elements' outer s, or in no orbital, as between the atoms. Most metals' empty p shells aren't projected on, so their neighbours' counts and shares take in part of that weight.", "The d shell of Ac is wide enough to take in part of the neighbours' states, so its weight in the filled states and at the Fermi level can be too high.", "The f shell of Ac is empty in the free atom, so its count is mixed in from other states, and its weight in the filled states and at the Fermi level depends much on the projection.", "The values leave out spin–orbit coupling.", "The remaining notes are on the crystal's structure and ground state.", "r²SCAN can give a metal moments that are too large, or that the real one lacks, and can choose the wrong order."], "caution": "The crystal's structure or ground state is in some doubt; see the notes after the results.", "structure": {"cell": {"a": 11.514, "b": 4.156, "c": 7.397, "beta": 127.49}, "sites": [["Ac", "4i", 0.4464, 0, 0.6984], ["Fe", "4i", 0.1846, 0, 0.0817], ["Si", "4i", 0.1987, 0, 0.7743], ["C", "2a", 0, 0, 0]], "relaxed_in": "r²SCAN", "starting_structure": "a calculated one from the Alexandria database"}, "values": {"filled_shells": {"Ac 6d": {"electrons_per_atom": 2.2, "centre_eV": null, "lower_mark_eV": null, "upper_mark_eV": -0.6}, "Ac 5f": {"electrons_per_atom": 0.4, "centre_eV": -3.23, "lower_mark_eV": -8.6, "upper_mark_eV": -0.6}, "Fe 3d": {"electrons_per_atom": 6.7, "centre_eV": -2.51, "lower_mark_eV": -4.3, "upper_mark_eV": -0.7}, "Si 3p": {"electrons_per_atom": 3.0, "centre_eV": -2.66, "lower_mark_eV": -5.7, "upper_mark_eV": -0.9}, "C 2p": {"electrons_per_atom": 3.2, "centre_eV": -3.39, "lower_mark_eV": -5.7, "upper_mark_eV": -1.3}}, "states_at_the_fermi_level_per_eV_per_atom": 0.18, "mean_states_per_eV_per_atom_in_ranges_from_the_fermi_level": {"−1.5 to 0 eV": 0.71, "−0.3 to 0 eV": 0.33, "0 to 0.3 eV": 0.43, "0 to 1.5 eV": 0.57}, "shares_at_the_fermi_level_percent": {"Fe 3d": 42, "Ac 6d": 26, "Si 3p": 15, "Ac 5f": 6, "C 2p": 4, "the rest": 8}, "states_at_the_fermi_level_per_eV_per_atom_of_its_element": {"Ac 6d": 0.16, "Ac 5f": 0.038, "Fe 3d": 0.26, "Si 3p": 0.094, "C 2p": 0.045}}, "ground_state": {"method": "r²SCAN", "program": "our DFT code", "energy_above_hull_meV_per_atom": 0, "magnetic_order": "antiferromagnetic"}, "notes_on_the_results": {"notes": ["Part of Ac 6d lies far down, among the s bands, which pull its lower mark down to −9.5 eV, and can pull its centre too, which comes out at −3.13 eV, so neither is given as a value.", "Within 1.5 eV of the Fermi level the density of states, per eV and atom and averaged over about 0.1 eV, is highest (1.09) at −1.15 eV. Within 1.5 eV of the Fermi level it is lowest (0.18) at −0.05 eV.", "The remaining notes are on the crystal's structure and ground state.", "In its magnetic order, a distortion strains the crystal by up to 0.6% and shifts atoms by up to 0.04 Å, which is averaged out in the structure that is given."]}, "run_times": {"this_property": ["Our DFT code, r²SCAN single point with density of states (14 atoms, 210 k-points, 1,188-point k-mesh for the density of states, spin-polarised): 1.9 min on 16 vCPUs (AMD EPYC)."]}}